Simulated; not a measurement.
{"formula": "PON", "space_group": "P1", "property": "electric field gradients and quadrupole couplings", "method": {"name": "r²SCAN", "program": "dft", "known_error": "In our tests on 74 crystals, 83 quadrupole couplings of various elements lay typically 10% from the measured ones, and within 25% four times in five, though small ones can be far off."}, "notes": ["The gradients are for atoms at rest. Vzz is the tensor's principal value of largest size. A coupling is the size of eQVzz/h, for the isotope's tabulated quadrupole moment Q (Stone, IAEA, INDC(NDS)-0833, 2021). A site's number counts its element's sites in the structure's order.", "The remaining notes are on the crystal's structure and ground state.", "The gap in r²SCAN is typically 20 to 30% too narrow, by our tests."], "caution": "Some of these results are doubtful; see the notes after them.", "structure": {"cell": {"a": 4.495, "b": 7.016, "c": 9.491, "alpha": 90.87, "beta": 90.08, "gamma": 90.71}, "sites": [["P", "1a", 0, 0, 0], ["P", "1a", 0.0004, 0.2319, 0.2518], ["P", "1a", 0.0097, 0.2292, 0.7524], ["P", "1a", 0.0294, 0.9936, 0.4983], ["P", "1a", 0.4968, 0.737, 0.5064], ["P", "1a", 0.5001, 0.7232, 0.9985], ["P", "1a", 0.5014, 0.5092, 0.2514], ["P", "1a", 0.5085, 0.5038, 0.7441], ["O", "1a", 0.2502, 0.3684, 0.1871], ["O", "1a", 0.2499, 0.863, 0.0583], ["O", "1a", 0.2562, 0.3567, 0.6831], ["O", "1a", 0.7488, 0.8628, 0.9348], ["O", "1a", 0.751, 0.3584, 0.8071], ["O", "1a", 0.7498, 0.3699, 0.3104], ["O", "1a", 0.7579, 0.8719, 0.4406], ["O", "1a", 0.8681, 0.1217, 0.6227], ["N", "1a", 0.1397, 0.11, 0.872], ["N", "1a", 0.1406, 0.1293, 0.38], ["N", "1a", 0.2649, 0.8761, 0.5781], ["N", "1a", 0.3602, 0.6068, 0.8724], ["N", "1a", 0.3623, 0.6219, 0.3759], ["N", "1a", 0.6435, 0.6173, 0.1238], ["N", "1a", 0.6573, 0.607, 0.6198], ["N", "1a", 0.8628, 0.1131, 0.1256]], "relaxed_in": "r²SCAN", "starting_structure": "a calculated one from the Alexandria database"}, "values": {"sites": {"P1": {"Vzz_1e21_V_per_m2": -7.04, "asymmetry": 0.82}, "P2": {"Vzz_1e21_V_per_m2": -7.09, "asymmetry": 0.81}, "P3": {"Vzz_1e21_V_per_m2": -6.01, "asymmetry": 0.3}, "P4": {"Vzz_1e21_V_per_m2": -8.55, "asymmetry": 0.74}, "P5": {"Vzz_1e21_V_per_m2": 7.25, "asymmetry": 0.21}, "P6": {"Vzz_1e21_V_per_m2": -8.04, "asymmetry": 0.78}, "P7": {"Vzz_1e21_V_per_m2": -8.15, "asymmetry": 0.76}, "P8": {"Vzz_1e21_V_per_m2": -9.85, "asymmetry": 0.69}, "O1": {"Vzz_1e21_V_per_m2": 13.9, "asymmetry": 0.27, "isotope": "17O", "quadrupole_coupling_size_MHz": 8.6, "highest_NQR_line_MHz": 2.54}, "O2": {"Vzz_1e21_V_per_m2": 14.4, "asymmetry": 0.2, "isotope": "17O", "quadrupole_coupling_size_MHz": 8.88, "highest_NQR_line_MHz": 2.64}, "O3": {"Vzz_1e21_V_per_m2": 13.9, "asymmetry": 0.28, "isotope": "17O", "quadrupole_coupling_size_MHz": 8.63, "highest_NQR_line_MHz": 2.55}, "O4": {"Vzz_1e21_V_per_m2": 13.9, "asymmetry": 0.27, "isotope": "17O", "quadrupole_coupling_size_MHz": 8.59, "highest_NQR_line_MHz": 2.54}, "O5": {"Vzz_1e21_V_per_m2": 14.3, "asymmetry": 0.19, "isotope": "17O", "quadrupole_coupling_size_MHz": 8.84, "highest_NQR_line_MHz": 2.63}, "O6": {"Vzz_1e21_V_per_m2": 14.2, "asymmetry": 0.21, "isotope": "17O", "quadrupole_coupling_size_MHz": 8.82, "highest_NQR_line_MHz": 2.62}, "O7": {"Vzz_1e21_V_per_m2": 13.7, "asymmetry": 0.34, "isotope": "17O", "quadrupole_coupling_size_MHz": 8.48, "highest_NQR_line_MHz": 2.49}, "O8": {"Vzz_1e21_V_per_m2": 13.5, "asymmetry": 0.46, "isotope": "17O", "quadrupole_coupling_size_MHz": 8.36, "highest_NQR_line_MHz": 2.41}, "N1": {"Vzz_1e21_V_per_m2": 6.42, "asymmetry": 0.39, "Vzz_axis": "at 22° to its shortest bond (to P)", "isotope": "14N", "quadrupole_coupling_size_MHz": 3.17, "highest_NQR_line_MHz": 2.69}, "N2": {"Vzz_1e21_V_per_m2": 6.4, "asymmetry": 0.25, "Vzz_axis": "at 22° to its shortest bond (to P)", "isotope": "14N", "quadrupole_coupling_size_MHz": 3.16, "highest_NQR_line_MHz": 2.57}, "N3": {"Vzz_1e21_V_per_m2": 5.84, "asymmetry": 0.47, "Vzz_axis": "at 26° to its shortest bond (to P)", "isotope": "14N", "quadrupole_coupling_size_MHz": 2.89, "highest_NQR_line_MHz": 2.5}, "N4": {"Vzz_1e21_V_per_m2": 6.2, "asymmetry": 0.56, "Vzz_axis": "at 24° to its shortest bond (to P)", "isotope": "14N", "quadrupole_coupling_size_MHz": 3.06, "highest_NQR_line_MHz": 2.73}, "N5": {"Vzz_1e21_V_per_m2": 6.16, "asymmetry": 0.45, "Vzz_axis": "at 22° to its shortest bond (to P)", "isotope": "14N", "quadrupole_coupling_size_MHz": 3.05, "highest_NQR_line_MHz": 2.63}, "N6": {"Vzz_1e21_V_per_m2": 6.19, "asymmetry": 0.54, "Vzz_axis": "at 23° to its shortest bond (to P)", "isotope": "14N", "quadrupole_coupling_size_MHz": 3.06, "highest_NQR_line_MHz": 2.71}, "N7": {"Vzz_1e21_V_per_m2": 5.94, "asymmetry": 0.58, "Vzz_axis": "at 24° to its shortest bond (to P)", "isotope": "14N", "quadrupole_coupling_size_MHz": 2.94, "highest_NQR_line_MHz": 2.63}, "N8": {"Vzz_1e21_V_per_m2": 6.33, "asymmetry": 0.47, "Vzz_axis": "at 22° to its shortest bond (to P)", "isotope": "14N", "quadrupole_coupling_size_MHz": 3.13, "highest_NQR_line_MHz": 2.71}}}, "ground_state": {"method": "r²SCAN", "program": "dft", "energy_above_hull_meV_per_atom": 17, "magnetic_order": "none"}, "notes_on_the_results": {"notes": ["By Löwdin's projections, N1's p orbital along the axis of Vzz holds 1.30 electrons, and the two across it 1.63 each on average; N2's p orbital along the axis of Vzz holds 1.30 electrons, and the two across it 1.64 each on average; N8's p orbital along the axis of Vzz holds 1.30 electrons, and the two across it 1.64 each on average. These counts move charge from anions to cations, so they compare only between sites with like neighbours, and to about 0.03 electron. In our tests such counts followed large changes of a gradient, but not always those of about 10%.", "Where the asymmetry is near 1, Vzz's sign and axis say little.", "The remaining notes are on the crystal's structure and ground state.", "The crystal lies 17 meV per atom above another structure of this formula, one from the Materials Project in space group I2_12_12_1."]}, "run_times": {"this_property": ["r²SCAN single point with electric field gradients (24 atoms, 140 k-points): 17 s on 16 vCPUs (AMD EPYC).", "r²SCAN single point (24 atoms, 140 k-points): 28 s on 16 vCPUs (AMD EPYC).", "Together these used 12 vCPU-minutes."]}}